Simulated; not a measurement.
{"series": "On LaF₃(0001), one La atom takes one CH₃ after another", "what_changes": "their number", "about": "These values are gathered from the members' own records, and the series may have further members that aren't given here. A pair of members is compared in the methods that have both. The methods disagree on it if two put it in opposite orders, each by more than any stated margin, and it's otherwise too close to tell if one is within that margin. Signs are counted likewise. A percentage is null where the mean size is within the margin. Agreement between methods doesn't show that they're right.", "quantities": [{"quantity": "the energy to take up the last ligand from its acid, in eV", "methods_and_checks": ["A model of a step in thermal atomic layer etching. Materials and reagents are varied systematically, so this pair needn't be a known or workable etch. Each value is the energy of its equation's right side less the left, so a large positive one is a very unfavourable step. What isn't in square brackets is a gas. Each gas is the one written molecule, though some would condense or form dimers, as those of Al and Ga do strongly. Plane-wave PAW DFT, with no zero-point terms. Learned potentials proposed the structures, r²SCAN+rVV10 converged them, and any other method is a single point on those. RPBE has no dispersion term, so can put a state that dispersion binds, as it does a large adsorbed molecule, far too high. This sort missed our check against the temperatures at which chlorosilanes and TiCl₄ begin to etch fluoride powders, which tests only an order. Over 17 cases, the energy of an atom's whole removal from one flat face in r²SCAN+rVV10 put 28 of 38 like pairs (74%) in the measured order, where the mark was 75% and chance gives 50%. Those cases rest on seven slabs, and no other ligand or sort of surface was tested. With two or more ligands on the atom, one search alone can miss a far lower form. "], "members": [{"member": "1", "note": "[surface] + CH₄ → [La with 1 CH₃] + HF.", "r²SCAN+rVV10": 3.04, "HSE06-D3(BJ)": 2.88, "rev-vdW-DF2": 2.96, "RPBE": 3.09, "ωB97M-V": 2.99}, {"member": "2", "note": "[La with 1 CH₃] + CH₄ → [La with 2 CH₃] + HF. With 2 CH₃, a form with a ligand on a neighbouring atom may lie lower.", "r²SCAN+rVV10": 3.07, "HSE06-D3(BJ)": 2.9, "rev-vdW-DF2": 2.98, "RPBE": 3.14, "ωB97M-V": 2.99}, {"member": "3", "note": "[La with 2 CH₃] + CH₄ → [La with 3 CH₃] + HF. With 2 CH₃, a form with a ligand on a neighbouring atom may lie lower. With 3 CH₃, a form with a ligand on a neighbouring atom may lie lower.", "r²SCAN+rVV10": 3.51, "HSE06-D3(BJ)": 3.32, "rev-vdW-DF2": 3.38, "RPBE": 3.52, "ωB97M-V": 3.43}], "agreement": {"margin": 0.03, "all methods but RPBE": {"on_each_member's_sign": {"agree": 3, "disagree": 0}, "on_each_pair's_order": {"agree": 2, "disagree": 0, "too_close_to_tell": 1}}, "all methods": {"on_each_member's_sign": {"agree": 3, "disagree": 0}, "on_each_pair's_order": {"agree": 2, "disagree": 0, "too_close_to_tell": 1}}, "HSE06-D3(BJ) against r²SCAN+rVV10": {"on_each_member's_sign": {"agree": 3, "disagree": 0}, "on_each_pair's_order": {"agree": 2, "disagree": 0, "too_close_to_tell": 1}, "mean_difference": -0.173, "mean_absolute_difference_as_percent_of_the_mean_size": 5.4, "mean_absolute_difference_in_changes_between_members_as_percent_of_their_mean_size": 6.4}, "rev-vdW-DF2 against r²SCAN+rVV10": {"on_each_member's_sign": {"agree": 3, "disagree": 0}, "on_each_pair's_order": {"agree": 2, "disagree": 0, "too_close_to_tell": 1}, "mean_difference": -0.1, "mean_absolute_difference_as_percent_of_the_mean_size": 3.1, "mean_absolute_difference_in_changes_between_members_as_percent_of_their_mean_size": 10.6}, "ωB97M-V against r²SCAN+rVV10": {"on_each_member's_sign": {"agree": 3, "disagree": 0}, "on_each_pair's_order": {"agree": 2, "disagree": 0, "too_close_to_tell": 1}, "mean_difference": -0.07, "mean_absolute_difference_as_percent_of_the_mean_size": 2.2, "mean_absolute_difference_in_changes_between_members_as_percent_of_their_mean_size": 6.4}, "RPBE against r²SCAN+rVV10": {"on_each_member's_sign": {"agree": 3, "disagree": 0}, "on_each_pair's_order": {"agree": 2, "disagree": 0, "too_close_to_tell": 1}, "mean_difference": 0.0433, "mean_absolute_difference_as_percent_of_the_mean_size": 1.4, "mean_absolute_difference_in_changes_between_members_as_percent_of_their_mean_size": 12.8}}}, {"quantity": "the energy for the atom to leave with its ligands, in eV", "methods_and_checks": ["A model of a step in thermal atomic layer etching. Materials and reagents are varied systematically, so this pair needn't be a known or workable etch. Each value is the energy of its equation's right side less the left, so a large positive one is a very unfavourable step. What isn't in square brackets is a gas. Each gas is the one written molecule, though some would condense or form dimers, as those of Al and Ga do strongly. Plane-wave PAW DFT, with no zero-point terms. Learned potentials proposed the structures, r²SCAN+rVV10 converged them, and any other method is a single point on those. RPBE has no dispersion term, so can put a state that dispersion binds, as it does a large adsorbed molecule, far too high. This sort missed our check against the temperatures at which chlorosilanes and TiCl₄ begin to etch fluoride powders, which tests only an order. Over 17 cases, the energy of an atom's whole removal from one flat face in r²SCAN+rVV10 put 28 of 38 like pairs (74%) in the measured order, where the mark was 75% and chance gives 50%. Those cases rest on seven slabs, and no other ligand or sort of surface was tested. With two or more ligands on the atom, one search alone can miss a far lower form. "], "members": [{"member": "1", "note": "[La with 1 CH₃] → [vacancy] + LaF₂(CH₃).", "r²SCAN+rVV10": 6.13, "HSE06-D3(BJ)": 5.74, "rev-vdW-DF2": 5.18, "RPBE": 2.75, "ωB97M-V": 6.36}, {"member": "2", "note": "[La with 2 CH₃] → [vacancy] + LaF(CH₃)₂. With 2 CH₃, a form with a ligand on a neighbouring atom may lie lower.", "r²SCAN+rVV10": 5.94, "HSE06-D3(BJ)": 5.59, "rev-vdW-DF2": 5.02, "RPBE": 2.41, "ωB97M-V": 6.21}, {"member": "3", "note": "[La with 3 CH₃] → [vacancy] + La(CH₃)₃. With 3 CH₃, a form with a ligand on a neighbouring atom may lie lower.", "r²SCAN+rVV10": 5.27, "HSE06-D3(BJ)": 4.98, "rev-vdW-DF2": 4.44, "RPBE": 1.68, "ωB97M-V": 5.59}], "agreement": {"margin": 0.03, "all methods but RPBE": {"on_each_member's_sign": {"agree": 3, "disagree": 0}, "on_each_pair's_order": {"agree": 3, "disagree": 0}}, "all methods": {"on_each_member's_sign": {"agree": 3, "disagree": 0}, "on_each_pair's_order": {"agree": 3, "disagree": 0}}, "HSE06-D3(BJ) against r²SCAN+rVV10": {"on_each_member's_sign": {"agree": 3, "disagree": 0}, "on_each_pair's_order": {"agree": 3, "disagree": 0}, "mean_difference": -0.343, "mean_absolute_difference_as_percent_of_the_mean_size": 5.9, "mean_absolute_difference_in_changes_between_members_as_percent_of_their_mean_size": 11.6}, "rev-vdW-DF2 against r²SCAN+rVV10": {"on_each_member's_sign": {"agree": 3, "disagree": 0}, "on_each_pair's_order": {"agree": 3, "disagree": 0}, "mean_difference": -0.9, "mean_absolute_difference_as_percent_of_the_mean_size": 15.6, "mean_absolute_difference_in_changes_between_members_as_percent_of_their_mean_size": 14.0}, "ωB97M-V against r²SCAN+rVV10": {"on_each_member's_sign": {"agree": 3, "disagree": 0}, "on_each_pair's_order": {"agree": 3, "disagree": 0}, "mean_difference": 0.273, "mean_absolute_difference_as_percent_of_the_mean_size": 4.7, "mean_absolute_difference_in_changes_between_members_as_percent_of_their_mean_size": 10.5}, "RPBE against r²SCAN+rVV10": {"on_each_member's_sign": {"agree": 3, "disagree": 0}, "on_each_pair's_order": {"agree": 3, "disagree": 0}, "mean_difference": -3.5, "mean_absolute_difference_as_percent_of_the_mean_size": 60.6, "mean_absolute_difference_in_changes_between_members_as_percent_of_their_mean_size": 24.4}}}, {"quantity": "the energy of the whole removal from this site, in eV", "methods_and_checks": ["A model of a step in thermal atomic layer etching. Materials and reagents are varied systematically, so this pair needn't be a known or workable etch. Each value is the energy of its equation's right side less the left, so a large positive one is a very unfavourable step. What isn't in square brackets is a gas. Each gas is the one written molecule, though some would condense or form dimers, as those of Al and Ga do strongly. Plane-wave PAW DFT, with no zero-point terms. Learned potentials proposed the structures, r²SCAN+rVV10 converged them, and any other method is a single point on those. RPBE has no dispersion term, so can put a state that dispersion binds, as it does a large adsorbed molecule, far too high. This sort missed our check against the temperatures at which chlorosilanes and TiCl₄ begin to etch fluoride powders, which tests only an order. Over 17 cases, the energy of an atom's whole removal from one flat face in r²SCAN+rVV10 put 28 of 38 like pairs (74%) in the measured order, where the mark was 75% and chance gives 50%. Those cases rest on seven slabs, and no other ligand or sort of surface was tested. With two or more ligands on the atom, one search alone can miss a far lower form. "], "members": [{"member": "1", "note": "[surface] + CH₄ → [vacancy] + LaF₂(CH₃) + HF.", "r²SCAN+rVV10": 9.17, "HSE06-D3(BJ)": 8.62, "rev-vdW-DF2": 8.14, "RPBE": 5.84, "ωB97M-V": 9.34}, {"member": "2", "note": "[surface] + 2 CH₄ → [vacancy] + LaF(CH₃)₂ + 2 HF.", "r²SCAN+rVV10": 12.04, "HSE06-D3(BJ)": 11.36, "rev-vdW-DF2": 10.97, "RPBE": 8.64, "ωB97M-V": 12.19}, {"member": "3", "note": "[surface] + 3 CH₄ → [vacancy] + La(CH₃)₃ + 3 HF.", "r²SCAN+rVV10": 14.88, "HSE06-D3(BJ)": 14.07, "rev-vdW-DF2": 13.77, "RPBE": 11.42, "ωB97M-V": 15.01}], "agreement": {"margin": 0.03, "all methods but RPBE": {"on_each_member's_sign": {"agree": 3, "disagree": 0}, "on_each_pair's_order": {"agree": 3, "disagree": 0}}, "all methods": {"on_each_member's_sign": {"agree": 3, "disagree": 0}, "on_each_pair's_order": {"agree": 3, "disagree": 0}}, "HSE06-D3(BJ) against r²SCAN+rVV10": {"on_each_member's_sign": {"agree": 3, "disagree": 0}, "on_each_pair's_order": {"agree": 3, "disagree": 0}, "mean_difference": -0.68, "mean_absolute_difference_as_percent_of_the_mean_size": 5.7, "mean_absolute_difference_in_changes_between_members_as_percent_of_their_mean_size": 4.6}, "rev-vdW-DF2 against r²SCAN+rVV10": {"on_each_member's_sign": {"agree": 3, "disagree": 0}, "on_each_pair's_order": {"agree": 3, "disagree": 0}, "mean_difference": -1.07, "mean_absolute_difference_as_percent_of_the_mean_size": 8.9, "mean_absolute_difference_in_changes_between_members_as_percent_of_their_mean_size": 1.4}, "ωB97M-V against r²SCAN+rVV10": {"on_each_member's_sign": {"agree": 3, "disagree": 0}, "on_each_pair's_order": {"agree": 3, "disagree": 0}, "mean_difference": 0.15, "mean_absolute_difference_as_percent_of_the_mean_size": 1.2, "mean_absolute_difference_in_changes_between_members_as_percent_of_their_mean_size": 0.7}, "RPBE against r²SCAN+rVV10": {"on_each_member's_sign": {"agree": 3, "disagree": 0}, "on_each_pair's_order": {"agree": 3, "disagree": 0}, "mean_difference": -3.4, "mean_absolute_difference_as_percent_of_the_mean_size": 28.2, "mean_absolute_difference_in_changes_between_members_as_percent_of_their_mean_size": 2.3}}}, {"quantity": "the energy of the whole removal from the bulk crystal, in eV", "methods_and_checks": ["A model of a step in thermal atomic layer etching. Materials and reagents are varied systematically, so this pair needn't be a known or workable etch. Each value is the energy of its equation's right side less the left, so a large positive one is a very unfavourable step. What isn't in square brackets is a gas. Each gas is the one written molecule, though some would condense or form dimers, as those of Al and Ga do strongly. Plane-wave PAW DFT, with no zero-point terms. Learned potentials proposed the structures, r²SCAN+rVV10 converged them, and any other method is a single point on those. RPBE has no dispersion term, so can put a state that dispersion binds, as it does a large adsorbed molecule, far too high. This sort missed our check against the temperatures at which chlorosilanes and TiCl₄ begin to etch fluoride powders, which tests only an order. Over 17 cases, the energy of an atom's whole removal from one flat face in r²SCAN+rVV10 put 28 of 38 like pairs (74%) in the measured order, where the mark was 75% and chance gives 50%. Those cases rest on seven slabs, and no other ligand or sort of surface was tested. With two or more ligands on the atom, one search alone can miss a far lower form. "], "members": [{"member": "1", "note": "[La's share of the crystal] + CH₄ → LaF₂(CH₃) + HF.", "r²SCAN+rVV10": 7.44, "HSE06-D3(BJ)": 7.15, "rev-vdW-DF2": 6.75, "RPBE": 5.17, "ωB97M-V": 7.57}, {"member": "2", "note": "[La's share of the crystal] + 2 CH₄ → LaF(CH₃)₂ + 2 HF.", "r²SCAN+rVV10": 10.31, "HSE06-D3(BJ)": 9.9, "rev-vdW-DF2": 9.58, "RPBE": 7.98, "ωB97M-V": 10.42}, {"member": "3", "note": "[La's share of the crystal] + 3 CH₄ → La(CH₃)₃ + 3 HF.", "r²SCAN+rVV10": 13.15, "HSE06-D3(BJ)": 12.61, "rev-vdW-DF2": 12.38, "RPBE": 10.76, "ωB97M-V": 13.24}], "agreement": {"margin": 0.03, "all methods but RPBE": {"on_each_member's_sign": {"agree": 3, "disagree": 0}, "on_each_pair's_order": {"agree": 3, "disagree": 0}}, "all methods": {"on_each_member's_sign": {"agree": 3, "disagree": 0}, "on_each_pair's_order": {"agree": 3, "disagree": 0}}, "HSE06-D3(BJ) against r²SCAN+rVV10": {"on_each_member's_sign": {"agree": 3, "disagree": 0}, "on_each_pair's_order": {"agree": 3, "disagree": 0}, "mean_difference": -0.413, "mean_absolute_difference_as_percent_of_the_mean_size": 4.0, "mean_absolute_difference_in_changes_between_members_as_percent_of_their_mean_size": 4.4}, "rev-vdW-DF2 against r²SCAN+rVV10": {"on_each_member's_sign": {"agree": 3, "disagree": 0}, "on_each_pair's_order": {"agree": 3, "disagree": 0}, "mean_difference": -0.73, "mean_absolute_difference_as_percent_of_the_mean_size": 7.1, "mean_absolute_difference_in_changes_between_members_as_percent_of_their_mean_size": 1.4}, "ωB97M-V against r²SCAN+rVV10": {"on_each_member's_sign": {"agree": 3, "disagree": 0}, "on_each_pair's_order": {"agree": 3, "disagree": 0}, "mean_difference": 0.11, "mean_absolute_difference_as_percent_of_the_mean_size": 1.1, "mean_absolute_difference_in_changes_between_members_as_percent_of_their_mean_size": 0.7}, "RPBE against r²SCAN+rVV10": {"on_each_member's_sign": {"agree": 3, "disagree": 0}, "on_each_pair's_order": {"agree": 3, "disagree": 0}, "mean_difference": -2.33, "mean_absolute_difference_as_percent_of_the_mean_size": 22.6, "mean_absolute_difference_in_changes_between_members_as_percent_of_their_mean_size": 2.1}}}, {"quantity": "the energy to take up the last ligand from another reagent, in eV", "methods_and_checks": ["A model of a step in thermal atomic layer etching. Materials and reagents are varied systematically, so this pair needn't be a known or workable etch. Each value is the energy of its equation's right side less the left, so a large positive one is a very unfavourable step. What isn't in square brackets is a gas. Each gas is the one written molecule, though some would condense or form dimers, as those of Al and Ga do strongly. Plane-wave PAW DFT, with no zero-point terms. Learned potentials proposed the structures, r²SCAN+rVV10 converged them, and any other method is a single point on those. RPBE has no dispersion term, so can put a state that dispersion binds, as it does a large adsorbed molecule, far too high. This sort missed our check against the temperatures at which chlorosilanes and TiCl₄ begin to etch fluoride powders, which tests only an order. Over 17 cases, the energy of an atom's whole removal from one flat face in r²SCAN+rVV10 put 28 of 38 like pairs (74%) in the measured order, where the mark was 75% and chance gives 50%. Those cases rest on seven slabs, and no other ligand or sort of surface was tested. With two or more ligands on the atom, one search alone can miss a far lower form. "], "members": [{"member": "1", "note": "[surface] + Al(CH₃)₃ → [La with 1 CH₃] + AlF(CH₃)₂.", "r²SCAN+rVV10": 0.87, "HSE06-D3(BJ)": 0.84, "rev-vdW-DF2": 0.86, "RPBE": 1.03, "ωB97M-V": 0.87}, {"member": "2", "note": "[La with 1 CH₃] + Al(CH₃)₃ → [La with 2 CH₃] + AlF(CH₃)₂. With 2 CH₃, a form with a ligand on a neighbouring atom may lie lower.", "r²SCAN+rVV10": 0.9, "HSE06-D3(BJ)": 0.86, "rev-vdW-DF2": 0.88, "RPBE": 1.08, "ωB97M-V": 0.88}, {"member": "3", "note": "[La with 2 CH₃] + Al(CH₃)₃ → [La with 3 CH₃] + AlF(CH₃)₂. With 2 CH₃, a form with a ligand on a neighbouring atom may lie lower. With 3 CH₃, a form with a ligand on a neighbouring atom may lie lower.", "r²SCAN+rVV10": 1.34, "HSE06-D3(BJ)": 1.28, "rev-vdW-DF2": 1.28, "RPBE": 1.46, "ωB97M-V": 1.32}], "agreement": {"margin": 0.03, "all methods but RPBE": {"on_each_member's_sign": {"agree": 3, "disagree": 0}, "on_each_pair's_order": {"agree": 2, "disagree": 0, "too_close_to_tell": 1}}, "all methods": {"on_each_member's_sign": {"agree": 3, "disagree": 0}, "on_each_pair's_order": {"agree": 2, "disagree": 0, "too_close_to_tell": 1}}, "HSE06-D3(BJ) against r²SCAN+rVV10": {"on_each_member's_sign": {"agree": 3, "disagree": 0}, "on_each_pair's_order": {"agree": 2, "disagree": 0, "too_close_to_tell": 1}, "mean_difference": -0.0433, "mean_absolute_difference_as_percent_of_the_mean_size": 4.2, "mean_absolute_difference_in_changes_between_members_as_percent_of_their_mean_size": 6.4}, "rev-vdW-DF2 against r²SCAN+rVV10": {"on_each_member's_sign": {"agree": 3, "disagree": 0}, "on_each_pair's_order": {"agree": 2, "disagree": 0, "too_close_to_tell": 1}, "mean_difference": -0.03, "mean_absolute_difference_as_percent_of_the_mean_size": 2.9, "mean_absolute_difference_in_changes_between_members_as_percent_of_their_mean_size": 10.6}, "ωB97M-V against r²SCAN+rVV10": {"on_each_member's_sign": {"agree": 3, "disagree": 0}, "on_each_pair's_order": {"agree": 2, "disagree": 0, "too_close_to_tell": 1}, "mean_difference": -0.0133, "mean_absolute_difference_as_percent_of_the_mean_size": 1.3, "mean_absolute_difference_in_changes_between_members_as_percent_of_their_mean_size": 4.3}, "RPBE against r²SCAN+rVV10": {"on_each_member's_sign": {"agree": 3, "disagree": 0}, "on_each_pair's_order": {"agree": 2, "disagree": 0, "too_close_to_tell": 1}, "mean_difference": 0.153, "mean_absolute_difference_as_percent_of_the_mean_size": 14.8, "mean_absolute_difference_in_changes_between_members_as_percent_of_their_mean_size": 12.8}}}, {"quantity": "the energy of the whole removal from this site by that reagent, in eV", "methods_and_checks": ["A model of a step in thermal atomic layer etching. Materials and reagents are varied systematically, so this pair needn't be a known or workable etch. Each value is the energy of its equation's right side less the left, so a large positive one is a very unfavourable step. What isn't in square brackets is a gas. Each gas is the one written molecule, though some would condense or form dimers, as those of Al and Ga do strongly. Plane-wave PAW DFT, with no zero-point terms. Learned potentials proposed the structures, r²SCAN+rVV10 converged them, and any other method is a single point on those. RPBE has no dispersion term, so can put a state that dispersion binds, as it does a large adsorbed molecule, far too high. This sort missed our check against the temperatures at which chlorosilanes and TiCl₄ begin to etch fluoride powders, which tests only an order. Over 17 cases, the energy of an atom's whole removal from one flat face in r²SCAN+rVV10 put 28 of 38 like pairs (74%) in the measured order, where the mark was 75% and chance gives 50%. Those cases rest on seven slabs, and no other ligand or sort of surface was tested. With two or more ligands on the atom, one search alone can miss a far lower form. "], "members": [{"member": "1", "note": "[surface] + Al(CH₃)₃ → [vacancy] + LaF₂(CH₃) + AlF(CH₃)₂.", "r²SCAN+rVV10": 7.0, "HSE06-D3(BJ)": 6.58, "rev-vdW-DF2": 6.04, "RPBE": 3.78, "ωB97M-V": 7.23}, {"member": "2", "note": "[surface] + 2 Al(CH₃)₃ → [vacancy] + LaF(CH₃)₂ + 2 AlF(CH₃)₂.", "r²SCAN+rVV10": 7.7, "HSE06-D3(BJ)": 7.29, "rev-vdW-DF2": 6.76, "RPBE": 4.52, "ωB97M-V": 7.96}, {"member": "3", "note": "[surface] + 3 Al(CH₃)₃ → [vacancy] + La(CH₃)₃ + 3 AlF(CH₃)₂.", "r²SCAN+rVV10": 8.37, "HSE06-D3(BJ)": 7.96, "rev-vdW-DF2": 7.46, "RPBE": 5.24, "ωB97M-V": 8.66}], "agreement": {"margin": 0.03, "all methods but RPBE": {"on_each_member's_sign": {"agree": 3, "disagree": 0}, "on_each_pair's_order": {"agree": 3, "disagree": 0}}, "all methods": {"on_each_member's_sign": {"agree": 3, "disagree": 0}, "on_each_pair's_order": {"agree": 3, "disagree": 0}}, "HSE06-D3(BJ) against r²SCAN+rVV10": {"on_each_member's_sign": {"agree": 3, "disagree": 0}, "on_each_pair's_order": {"agree": 3, "disagree": 0}, "mean_difference": -0.413, "mean_absolute_difference_as_percent_of_the_mean_size": 5.4, "mean_absolute_difference_in_changes_between_members_as_percent_of_their_mean_size": 0.7}, "rev-vdW-DF2 against r²SCAN+rVV10": {"on_each_member's_sign": {"agree": 3, "disagree": 0}, "on_each_pair's_order": {"agree": 3, "disagree": 0}, "mean_difference": -0.937, "mean_absolute_difference_as_percent_of_the_mean_size": 12.2, "mean_absolute_difference_in_changes_between_members_as_percent_of_their_mean_size": 3.6}, "ωB97M-V against r²SCAN+rVV10": {"on_each_member's_sign": {"agree": 3, "disagree": 0}, "on_each_pair's_order": {"agree": 3, "disagree": 0}, "mean_difference": 0.26, "mean_absolute_difference_as_percent_of_the_mean_size": 3.4, "mean_absolute_difference_in_changes_between_members_as_percent_of_their_mean_size": 4.4}, "RPBE against r²SCAN+rVV10": {"on_each_member's_sign": {"agree": 3, "disagree": 0}, "on_each_pair's_order": {"agree": 3, "disagree": 0}, "mean_difference": -3.18, "mean_absolute_difference_as_percent_of_the_mean_size": 41.3, "mean_absolute_difference_in_changes_between_members_as_percent_of_their_mean_size": 6.6}}}]}